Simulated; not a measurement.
{"formula": "Y2O3", "space_group": "Ia-3", "property": "point defect", "of": {"defect": "N on O's site"}, "method": {"name": "HSE06 supercell at one k-point, with the atoms relaxed from where r²SCAN left them after a search in PBEsol, and corrected for its size, with r²SCAN's changes of energy in a larger supercell of 160 atoms", "program": "VASP 6.6.1, with our DFT code for the band gap and the permittivities, and pydefect 0.10.1 for the correction", "known_error": "Only two deep acceptors' levels were checked, which were 0.06 and 0.13 eV deeper than measured; those tests had no larger supercell and no relaxation in the hybrid."}, "notes": ["The remaining notes are on the crystal's structure and ground state.", "The gap in r²SCAN is typically 20 to 30% too narrow, by our tests."], "caution": "Some of these results are doubtful; see the notes after them.", "structure": {"cell": {"a": 10.61}, "sites": [["Y", "8a", 0, 0, 0], ["Y", "24d", 0.2826, 0, 0.25], ["O", "48e", 0.0983, 0.1408, 0.6299]], "relaxed_in": "r²SCAN", "starting_structure": "a measured one from the Crystallography Open Database"}, "values": {"host_band_gap_eV": 5.65, "stable_charges": null, "transition_levels": [{"charges": "+3/+2", "above_valence_band_eV": 1.11, "below_conduction_band_eV": 4.54}, {"charges": "+2/0", "above_valence_band_eV": null, "below_conduction_band_eV": null}, {"charges": "0/-1", "above_valence_band_eV": 2.44, "below_conduction_band_eV": 3.21}], "capture_of_a_carrier": {"charge_before": 0, "captures": "electron", "zero_phonon_line_eV": 3.21, "relaxation_energy_eV": 1.09, "mean_phonon_energy_meV": 52, "huang_rhys_factor": 21.1, "classical_barrier_to_nonradiative_capture_eV": 1.03, "emission_peak_if_radiative_eV": 2.12, "emission_width_at_300_K_eV": 0.64}}, "ground_state": {"method": "r²SCAN", "program": "our DFT code", "energy_above_hull_meV_per_atom": 0, "magnetic_order": "none"}, "notes_on_the_results": {"notes": ["Charges from +3 to −1 were calculated, in a supercell of 80 atoms whose images lie 10.6 Å apart. There, at one mean-value k-point, away from Γ, VASP relaxed 37 defect structures with PBEsol, and then, with r²SCAN, the best at each charge that the defect held. A relaxation stops, often at its first step in the second functional, once it is predicted to gain under 4 meV more in the first or 8 meV in the second, and that gain is counted. One that runs out of steps may have up to 50 meV left. The size correction (after Kumagai and Oba) uses a static permittivity of 12.8.", "VASP then relaxed the perfect cell and five of the defect's structures in HSE06, on the same lattice. The perfect cell's atoms moved by up to 0.01 Å, which gained 0.01 eV, and the defect's structures were given the same moves beforehand. The valence-band top is the perfect cell's highest level, moved by r²SCAN's step from its k-point to the true top, and the gap of 5.7 eV is HSE06's by our DFT code.", "The study in r²SCAN has these doubts. The closed shell at a charge of +1 came out unstable beside a stable open one, from whose structure it wasn't started. So a lower form or spin of it may have been missed, and its energy and levels aren't settled. The hybrid started only from its structures, so a level beside a charge of +1 isn't settled here either.", "With r²SCAN, VASP also relaxed the states that are stable or nearly so in a larger supercell, of 160 atoms whose images lie 15.0 Å apart, and corrected them likewise. That changed their energies by +0.18 eV at +3, +0.04 eV at +2, −0.02 eV at +1, 0.00 eV at 0 and +0.01 eV at −1. HSE06 wasn't run in that cell, and its energies at those charges are given the same changes. A still larger cell might move a level by up to as much again, either way.", "As the Fermi level rises through the gap, the defect's charge seems to go from +3 to +2, then 0, then −1. (+3/+2) lies 1.11 eV above the valence-band top and 4.54 eV below the conduction-band bottom. (+2/0) isn't settled, and came out 1.75 eV above the valence-band top and 3.91 eV below the conduction-band bottom. It takes more than one electron at once (negative U), and there the charge +1 lies 0.25 eV higher. (0/−1) lies 2.44 eV above the valence-band top and 3.21 eV below the conduction-band bottom.", "Counting from the valence-band top, the study from r²SCAN's energies, in the same gap, has (+3/+2) at 1.12 eV; (+2/0) at 1.60 eV; (0/−1) at 2.46 eV. Not all of that study's levels are settled.", "At a charge of −1, it has 4 Y at 2.20 to 2.28 Å, where O had 4 Y at 2.25 to 2.33 Å. At a charge of 0, with one unpaired electron and 72% of the atoms' spin on one N, it has 4 Y at 2.29 to 2.42 Å, where O had 4 Y at 2.25 to 2.33 Å. At a charge of +2, with one unpaired electron and 86% of the atoms' spin on one N and one O, it has 1 O at 1.38 Å and 1 Y at 2.29 Å, where O had 4 Y at 2.25 to 2.33 Å (of which 3 Y are now 2.55 to 3.40 Å away), and lies 1.0 Å off the site, and one O atom has moved 0.9 Å towards the defect's site. At a charge of +3, with two unpaired electrons and 88% of the atoms' spin on one N and one O, it has 1 O at 1.28 Å and 1 Y at 2.44 Å, where O had 4 Y at 2.25 to 2.33 Å (of which 3 Y are now 2.68 to 3.59 Å away), and lies 1.1 Å off the site, and one O atom has moved 0.9 Å towards the defect's site.", "The defect's own relaxation in HSE06 gained 0.03 eV at +3, 0.02 eV at +2, 0.01 eV at +1, 0.01 eV at 0 and 0.00 eV at −1.", "At a charge of 0 the defect can capture an electron from the conduction-band bottom, which frees 3.21 eV. The atoms then move, by 2.2 amu^½ Å in mass-weighted distance, and give 1.09 eV to phonons, so the emission peaks at 2.12 eV. Of that relaxation, 0.36 eV is the correction for the cell's size, mostly for the ions' polarisation beyond it. The motion and its forces are only those within the cell. By the forces that set off that motion, the phonons' mean energy is 52 meV, and so the Huang–Rhys factor is 21. That makes the band 0.56 eV wide at half its height in the cold, and 0.64 eV at 300 K. The two states' parabolas cross 1.0 eV up, which is the classical barrier to capture without light. Any error in HSE06's gap passes into these energies. Stiff modes rule the phonons' mean energy, so the Huang–Rhys factor is a lower bound. In our one test, HSE06 put the emission of C in GaN 0.6 eV too low.", "No charge more positive than +3 was calculated, though it may reach one, so a level may be missing. Each charge's spin was chosen in PBEsol, at a k-point that splits degenerate levels, so a higher one may be the true one. Only the nearest neighbours are listed, so longer bonds may be left out.", "HSE06 often makes so wide a gap too narrow, by a few tenths of an eV or, in the widest, by over 2 eV, so levels may lie further from one edge or both than is given, and one just inside the true gap may be missed.", "The remaining notes are on the crystal's structure and ground state.", "Only estimates put some other structures of this formula higher, so one may still be lower. They rest partly on a stored DFT result in ABINIT's r²SCAN, shifted by a fit to the scale of our DFT code's r²SCAN, and partly on structures that a learned potential relaxed, and DFT didn't."]}, "run_times": {"this_property": ["Our DFT code, r²SCAN single point (40 atoms, 3×3×3 k-mesh): 11 s on 4 vCPUs (Intel Xeon 6975P-C).", "Our DFT code, HSE06 single point with band energies (40 atoms, 2×2×2 k-mesh, bands at 2 k-points): 1.7 min on 16 vCPUs (AMD EPYC).", "Our DFT code, r²SCAN single point with band energies (40 atoms, 32 k-points, bands at 4 k-points): 79 s on 4 vCPUs (AMD EPYC 7R43).", "Our DFT code, r²SCAN DFPT Γ-point phonons, permittivity and Born charges with their ground state (40 atoms, 3×3×3 k-mesh, further k-points of its own for the field's response): 6 s on one H100 GPU.", "pydefect, finite-size charge corrections, 48 runs: 2 to 4 s each on 4 vCPUs, summing to 1.7 min.", "Its runs, timed or not, include those on the perfect crystal, and the semilocal search for the defect's structures."]}}